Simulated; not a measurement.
{"series": "on β-Si₃N₄(0001) with 6.0 NH₂ and 6.0 NH per nm²: first M(NMe₂)₄ binds at N–H and loses NMe₂ as HNMe₂; and in this step N₂H₄ replaces the grafted group's NMe₂ with NHNH₂, releasing HNMe₂", "what_changes": "the central atom M", "about": "These values are gathered from the members' own records, and the series may have further members that aren't given here. A pair of members is compared in the methods that have both. The methods disagree on it if two put it in opposite orders, each by more than any stated margin, and it's otherwise too close to tell if one is within that margin. Signs are counted likewise. A percentage is null where the mean size is within the margin. Agreement between methods doesn't show that they're right.", "quantities": [{"quantity": "the barrier from the lowest earlier minimum on the surface to the saddle, in eV", "methods_and_checks": ["Plane-wave PAW DFT on slabs in VASP 6.6.1, with no zero-point terms. A learned potential proposed the structures, r²SCAN+rVV10 converged them, and any other method is a single point on those. This sort of step missed our check against measurements. Against 4 measured apparent activation energies, of silanes with silica's OH and of water with Al–CH₃, with zero-point terms added, r²SCAN+rVV10 was off by 0.27 eV on average (31% of their mean size), and too low in 2. On the same structures the error was 0.26 eV (30%) in HSE06-D3(BJ), 0.28 eV (33%) in rev-vdW-DF2, 0.48 eV (56%) in RPBE. Of 5 differences over 0.3 eV between those cases, r²SCAN+rVV10 had the right sign in 3, and was off by 0.45 eV (55%) on average. One reference was measured in supercritical CO₂, and one is our slope through two measured rates. No barrier of a metal precursor, or on a nitride, was checked. As a rough test of energies, one molecule's ligand exchanges in r²SCAN+rVV10 released this share of a whole cycle's measured heat, which includes the film's condensation: 72% for Al₂O₃. These checks, and any counts of repeated searches, are from calculations in our DFT code, another code. On our DFT code's structures for 81 cases, VASP's barriers and energies differed from that code's by a mean 0.016 eV in r²SCAN+rVV10 (1.4% of their mean size), by 0.009 eV or less in HSE06-D3(BJ) and RPBE (under 1%), and by 0.031 eV in rev-vdW-DF2 (3%). In the 38 quickest of 64 cases that were repeated whole, r²SCAN+rVV10's values differed by a median 0.013 eV (1%). But three of those searches ended with another path or site, and had values up to fourfold, or 1.5 eV, apart. RPBE has no dispersion term, so can put a state that dispersion binds, as it does a large adsorbed molecule, far too high. The methods' agreement is therefore also counted without it. A value “on a cluster” is a hybrid's on the slab, corrected to the named method on a cluster that is cut from it, and so isn't independent of that hybrid's."], "members": [{"member": "Ti", "r²SCAN+rVV10": 1.0, "CCSD(T) on a cluster": 1.12, "HSE06-D3(BJ)": 0.96, "rev-vdW-DF2": 0.91, "RPBE": 0.76, "ωB97M-V on a cluster": 1.1}, {"member": "Zr", "r²SCAN+rVV10": 1.02, "HSE06-D3(BJ)": 1.14, "rev-vdW-DF2": 1.0, "RPBE": 1.34, "ωB97M-V on a cluster": 1.21}], "agreement": {"margin": 0.03, "all methods but CCSD(T) on a cluster and RPBE and ωB97M-V on a cluster": {"on_each_member's_sign": {"agree": 2, "disagree": 0}, "on_each_pair's_order": {"agree": 0, "disagree": 0, "too_close_to_tell": 1}}, "all methods": {"on_each_member's_sign": {"agree": 2, "disagree": 0}, "on_each_pair's_order": {"agree": 0, "disagree": 0, "too_close_to_tell": 1}}, "HSE06-D3(BJ) against r²SCAN+rVV10": {"on_each_member's_sign": {"agree": 2, "disagree": 0}, "on_each_pair's_order": {"agree": 0, "disagree": 0, "too_close_to_tell": 1}, "mean_difference": 0.04, "mean_absolute_difference_as_percent_of_the_mean_size": 7.9, "mean_absolute_difference_in_changes_between_members_as_percent_of_their_mean_size": null}, "rev-vdW-DF2 against r²SCAN+rVV10": {"on_each_member's_sign": {"agree": 2, "disagree": 0}, "on_each_pair's_order": {"agree": 0, "disagree": 0, "too_close_to_tell": 1}, "mean_difference": -0.055, "mean_absolute_difference_as_percent_of_the_mean_size": 5.4, "mean_absolute_difference_in_changes_between_members_as_percent_of_their_mean_size": null}, "RPBE against r²SCAN+rVV10": {"on_each_member's_sign": {"agree": 2, "disagree": 0}, "on_each_pair's_order": {"agree": 0, "disagree": 0, "too_close_to_tell": 1}, "mean_difference": 0.04, "mean_absolute_difference_as_percent_of_the_mean_size": 27.7, "mean_absolute_difference_in_changes_between_members_as_percent_of_their_mean_size": null}, "ωB97M-V on a cluster against r²SCAN+rVV10": {"on_each_member's_sign": {"agree": 2, "disagree": 0}, "on_each_pair's_order": {"agree": 0, "disagree": 0, "too_close_to_tell": 1}, "mean_difference": 0.145, "mean_absolute_difference_as_percent_of_the_mean_size": 14.4, "mean_absolute_difference_in_changes_between_members_as_percent_of_their_mean_size": null}}}, {"quantity": "the largest rise on the whole way from the reactants to the products, any desorption included, in eV", "methods_and_checks": ["Plane-wave PAW DFT on slabs in VASP 6.6.1, with no zero-point terms. A learned potential proposed the structures, r²SCAN+rVV10 converged them, and any other method is a single point on those. This sort of step missed our check against measurements. Against 4 measured apparent activation energies, of silanes with silica's OH and of water with Al–CH₃, with zero-point terms added, r²SCAN+rVV10 was off by 0.27 eV on average (31% of their mean size), and too low in 2. On the same structures the error was 0.26 eV (30%) in HSE06-D3(BJ), 0.28 eV (33%) in rev-vdW-DF2, 0.48 eV (56%) in RPBE. Of 5 differences over 0.3 eV between those cases, r²SCAN+rVV10 had the right sign in 3, and was off by 0.45 eV (55%) on average. One reference was measured in supercritical CO₂, and one is our slope through two measured rates. No barrier of a metal precursor, or on a nitride, was checked. As a rough test of energies, one molecule's ligand exchanges in r²SCAN+rVV10 released this share of a whole cycle's measured heat, which includes the film's condensation: 72% for Al₂O₃. These checks, and any counts of repeated searches, are from calculations in our DFT code, another code. On our DFT code's structures for 81 cases, VASP's barriers and energies differed from that code's by a mean 0.016 eV in r²SCAN+rVV10 (1.4% of their mean size), by 0.009 eV or less in HSE06-D3(BJ) and RPBE (under 1%), and by 0.031 eV in rev-vdW-DF2 (3%). In the 38 quickest of 64 cases that were repeated whole, r²SCAN+rVV10's values differed by a median 0.013 eV (1%). But three of those searches ended with another path or site, and had values up to fourfold, or 1.5 eV, apart. RPBE has no dispersion term, so can put a state that dispersion binds, as it does a large adsorbed molecule, far too high. The methods' agreement is therefore also counted without it. A value “on a cluster” is a hybrid's on the slab, corrected to the named method on a cluster that is cut from it, and so isn't independent of that hybrid's."], "members": [{"member": "Ti", "r²SCAN+rVV10": 1.0, "CCSD(T) on a cluster": 1.12, "HSE06-D3(BJ)": 0.96, "rev-vdW-DF2": 0.91, "RPBE": 1.04, "ωB97M-V on a cluster": 1.1}, {"member": "Zr", "r²SCAN+rVV10": 1.02, "HSE06-D3(BJ)": 1.14, "rev-vdW-DF2": 1.0, "RPBE": 1.34, "ωB97M-V on a cluster": 1.21}], "agreement": {"margin": 0.03, "all methods but CCSD(T) on a cluster and RPBE and ωB97M-V on a cluster": {"on_each_member's_sign": {"agree": 2, "disagree": 0}, "on_each_pair's_order": {"agree": 0, "disagree": 0, "too_close_to_tell": 1}}, "all methods": {"on_each_member's_sign": {"agree": 2, "disagree": 0}, "on_each_pair's_order": {"agree": 0, "disagree": 0, "too_close_to_tell": 1}}, "HSE06-D3(BJ) against r²SCAN+rVV10": {"on_each_member's_sign": {"agree": 2, "disagree": 0}, "on_each_pair's_order": {"agree": 0, "disagree": 0, "too_close_to_tell": 1}, "mean_difference": 0.04, "mean_absolute_difference_as_percent_of_the_mean_size": 7.9, "mean_absolute_difference_in_changes_between_members_as_percent_of_their_mean_size": null}, "rev-vdW-DF2 against r²SCAN+rVV10": {"on_each_member's_sign": {"agree": 2, "disagree": 0}, "on_each_pair's_order": {"agree": 0, "disagree": 0, "too_close_to_tell": 1}, "mean_difference": -0.055, "mean_absolute_difference_as_percent_of_the_mean_size": 5.4, "mean_absolute_difference_in_changes_between_members_as_percent_of_their_mean_size": null}, "RPBE against r²SCAN+rVV10": {"on_each_member's_sign": {"agree": 2, "disagree": 0}, "on_each_pair's_order": {"agree": 0, "disagree": 0, "too_close_to_tell": 1}, "mean_difference": 0.18, "mean_absolute_difference_as_percent_of_the_mean_size": 17.8, "mean_absolute_difference_in_changes_between_members_as_percent_of_their_mean_size": null}, "ωB97M-V on a cluster against r²SCAN+rVV10": {"on_each_member's_sign": {"agree": 2, "disagree": 0}, "on_each_pair's_order": {"agree": 0, "disagree": 0, "too_close_to_tell": 1}, "mean_difference": 0.145, "mean_absolute_difference_as_percent_of_the_mean_size": 14.4, "mean_absolute_difference_in_changes_between_members_as_percent_of_their_mean_size": null}}}, {"quantity": "the saddle's energy from the gas, in eV", "methods_and_checks": ["Plane-wave PAW DFT on slabs in VASP 6.6.1, with no zero-point terms. A learned potential proposed the structures, r²SCAN+rVV10 converged them, and any other method is a single point on those. This sort of step missed our check against measurements. Against 4 measured apparent activation energies, of silanes with silica's OH and of water with Al–CH₃, with zero-point terms added, r²SCAN+rVV10 was off by 0.27 eV on average (31% of their mean size), and too low in 2. On the same structures the error was 0.26 eV (30%) in HSE06-D3(BJ), 0.28 eV (33%) in rev-vdW-DF2, 0.48 eV (56%) in RPBE. Of 5 differences over 0.3 eV between those cases, r²SCAN+rVV10 had the right sign in 3, and was off by 0.45 eV (55%) on average. One reference was measured in supercritical CO₂, and one is our slope through two measured rates. No barrier of a metal precursor, or on a nitride, was checked. As a rough test of energies, one molecule's ligand exchanges in r²SCAN+rVV10 released this share of a whole cycle's measured heat, which includes the film's condensation: 72% for Al₂O₃. These checks, and any counts of repeated searches, are from calculations in our DFT code, another code. On our DFT code's structures for 81 cases, VASP's barriers and energies differed from that code's by a mean 0.016 eV in r²SCAN+rVV10 (1.4% of their mean size), by 0.009 eV or less in HSE06-D3(BJ) and RPBE (under 1%), and by 0.031 eV in rev-vdW-DF2 (3%). In the 38 quickest of 64 cases that were repeated whole, r²SCAN+rVV10's values differed by a median 0.013 eV (1%). But three of those searches ended with another path or site, and had values up to fourfold, or 1.5 eV, apart. RPBE has no dispersion term, so can put a state that dispersion binds, as it does a large adsorbed molecule, far too high. The methods' agreement is therefore also counted without it. A value “on a cluster” is a hybrid's on the slab, corrected to the named method on a cluster that is cut from it, and so isn't independent of that hybrid's."], "members": [{"member": "Ti", "r²SCAN+rVV10": 0.29, "CCSD(T) on a cluster": 0.45, "HSE06-D3(BJ)": 0.39, "rev-vdW-DF2": 0.31, "RPBE": 1.04, "ωB97M-V on a cluster": 0.49}, {"member": "Zr", "r²SCAN+rVV10": 0.1, "HSE06-D3(BJ)": 0.28, "rev-vdW-DF2": 0.18, "RPBE": 1.06, "ωB97M-V on a cluster": 0.35}], "agreement": {"margin": 0.03, "all methods but CCSD(T) on a cluster and RPBE and ωB97M-V on a cluster": {"on_each_member's_sign": {"agree": 2, "disagree": 0}, "on_each_pair's_order": {"agree": 1, "disagree": 0}}, "all methods": {"on_each_member's_sign": {"agree": 2, "disagree": 0}, "on_each_pair's_order": {"agree": 0, "disagree": 0, "too_close_to_tell": 1}}, "HSE06-D3(BJ) against r²SCAN+rVV10": {"on_each_member's_sign": {"agree": 2, "disagree": 0}, "on_each_pair's_order": {"agree": 1, "disagree": 0}, "mean_difference": 0.14, "mean_absolute_difference_as_percent_of_the_mean_size": 71.8, "mean_absolute_difference_in_changes_between_members_as_percent_of_their_mean_size": 42.1}, "rev-vdW-DF2 against r²SCAN+rVV10": {"on_each_member's_sign": {"agree": 2, "disagree": 0}, "on_each_pair's_order": {"agree": 1, "disagree": 0}, "mean_difference": 0.05, "mean_absolute_difference_as_percent_of_the_mean_size": 25.6, "mean_absolute_difference_in_changes_between_members_as_percent_of_their_mean_size": 31.6}, "RPBE against r²SCAN+rVV10": {"on_each_member's_sign": {"agree": 2, "disagree": 0}, "on_each_pair's_order": {"agree": 0, "disagree": 0, "too_close_to_tell": 1}, "mean_difference": 0.855, "mean_absolute_difference_as_percent_of_the_mean_size": 438.5, "mean_absolute_difference_in_changes_between_members_as_percent_of_their_mean_size": 110.5}, "ωB97M-V on a cluster against r²SCAN+rVV10": {"on_each_member's_sign": {"agree": 2, "disagree": 0}, "on_each_pair's_order": {"agree": 1, "disagree": 0}, "mean_difference": 0.225, "mean_absolute_difference_as_percent_of_the_mean_size": 115.4, "mean_absolute_difference_in_changes_between_members_as_percent_of_their_mean_size": 26.3}}}, {"quantity": "the adsorption energy, in eV", "methods_and_checks": ["Plane-wave PAW DFT on slabs in VASP 6.6.1, with no zero-point terms. A learned potential proposed the structures, r²SCAN+rVV10 converged them, and any other method is a single point on those. This sort of step missed our check against measurements. Against 4 measured apparent activation energies, of silanes with silica's OH and of water with Al–CH₃, with zero-point terms added, r²SCAN+rVV10 was off by 0.27 eV on average (31% of their mean size), and too low in 2. On the same structures the error was 0.26 eV (30%) in HSE06-D3(BJ), 0.28 eV (33%) in rev-vdW-DF2, 0.48 eV (56%) in RPBE. Of 5 differences over 0.3 eV between those cases, r²SCAN+rVV10 had the right sign in 3, and was off by 0.45 eV (55%) on average. One reference was measured in supercritical CO₂, and one is our slope through two measured rates. No barrier of a metal precursor, or on a nitride, was checked. As a rough test of energies, one molecule's ligand exchanges in r²SCAN+rVV10 released this share of a whole cycle's measured heat, which includes the film's condensation: 72% for Al₂O₃. These checks, and any counts of repeated searches, are from calculations in our DFT code, another code. On our DFT code's structures for 81 cases, VASP's barriers and energies differed from that code's by a mean 0.016 eV in r²SCAN+rVV10 (1.4% of their mean size), by 0.009 eV or less in HSE06-D3(BJ) and RPBE (under 1%), and by 0.031 eV in rev-vdW-DF2 (3%). In the 38 quickest of 64 cases that were repeated whole, r²SCAN+rVV10's values differed by a median 0.013 eV (1%). But three of those searches ended with another path or site, and had values up to fourfold, or 1.5 eV, apart. RPBE has no dispersion term, so can put a state that dispersion binds, as it does a large adsorbed molecule, far too high. The methods' agreement is therefore also counted without it. A value “on a cluster” is a hybrid's on the slab, corrected to the named method on a cluster that is cut from it, and so isn't independent of that hybrid's."], "members": [{"member": "Ti", "r²SCAN+rVV10": -0.71, "CCSD(T) on a cluster": -0.68, "HSE06-D3(BJ)": -0.57, "rev-vdW-DF2": -0.6, "RPBE": 0.29, "ωB97M-V on a cluster": -0.61}, {"member": "Zr", "note": "In its adsorbed state a bond of the surface's own has already changed.", "r²SCAN+rVV10": -0.91, "HSE06-D3(BJ)": -0.86, "rev-vdW-DF2": -0.82, "RPBE": -0.28, "ωB97M-V on a cluster": -0.86}], "agreement": {"margin": 0.03, "all methods but CCSD(T) on a cluster and RPBE and ωB97M-V on a cluster": {"on_each_member's_sign": {"agree": 2, "disagree": 0}, "on_each_pair's_order": {"agree": 1, "disagree": 0}}, "all methods": {"on_each_member's_sign": {"agree": 1, "disagree": 1}, "on_each_pair's_order": {"agree": 1, "disagree": 0}}, "HSE06-D3(BJ) against r²SCAN+rVV10": {"on_each_member's_sign": {"agree": 2, "disagree": 0}, "on_each_pair's_order": {"agree": 1, "disagree": 0}, "mean_difference": 0.095, "mean_absolute_difference_as_percent_of_the_mean_size": 11.7, "mean_absolute_difference_in_changes_between_members_as_percent_of_their_mean_size": 45.0}, "rev-vdW-DF2 against r²SCAN+rVV10": {"on_each_member's_sign": {"agree": 2, "disagree": 0}, "on_each_pair's_order": {"agree": 1, "disagree": 0}, "mean_difference": 0.1, "mean_absolute_difference_as_percent_of_the_mean_size": 12.3, "mean_absolute_difference_in_changes_between_members_as_percent_of_their_mean_size": 10.0}, "RPBE against r²SCAN+rVV10": {"on_each_member's_sign": {"agree": 1, "disagree": 1}, "on_each_pair's_order": {"agree": 1, "disagree": 0}, "mean_difference": 0.815, "mean_absolute_difference_as_percent_of_the_mean_size": 100.6, "mean_absolute_difference_in_changes_between_members_as_percent_of_their_mean_size": 185.0}, "ωB97M-V on a cluster against r²SCAN+rVV10": {"on_each_member's_sign": {"agree": 2, "disagree": 0}, "on_each_pair's_order": {"agree": 1, "disagree": 0}, "mean_difference": 0.075, "mean_absolute_difference_as_percent_of_the_mean_size": 9.3, "mean_absolute_difference_in_changes_between_members_as_percent_of_their_mean_size": 25.0}}}, {"quantity": "the reaction energy, in eV", "methods_and_checks": ["Plane-wave PAW DFT on slabs in VASP 6.6.1, with no zero-point terms. A learned potential proposed the structures, r²SCAN+rVV10 converged them, and any other method is a single point on those. This sort of step missed our check against measurements. Against 4 measured apparent activation energies, of silanes with silica's OH and of water with Al–CH₃, with zero-point terms added, r²SCAN+rVV10 was off by 0.27 eV on average (31% of their mean size), and too low in 2. On the same structures the error was 0.26 eV (30%) in HSE06-D3(BJ), 0.28 eV (33%) in rev-vdW-DF2, 0.48 eV (56%) in RPBE. Of 5 differences over 0.3 eV between those cases, r²SCAN+rVV10 had the right sign in 3, and was off by 0.45 eV (55%) on average. One reference was measured in supercritical CO₂, and one is our slope through two measured rates. No barrier of a metal precursor, or on a nitride, was checked. As a rough test of energies, one molecule's ligand exchanges in r²SCAN+rVV10 released this share of a whole cycle's measured heat, which includes the film's condensation: 72% for Al₂O₃. These checks, and any counts of repeated searches, are from calculations in our DFT code, another code. On our DFT code's structures for 81 cases, VASP's barriers and energies differed from that code's by a mean 0.016 eV in r²SCAN+rVV10 (1.4% of their mean size), by 0.009 eV or less in HSE06-D3(BJ) and RPBE (under 1%), and by 0.031 eV in rev-vdW-DF2 (3%). In the 38 quickest of 64 cases that were repeated whole, r²SCAN+rVV10's values differed by a median 0.013 eV (1%). But three of those searches ended with another path or site, and had values up to fourfold, or 1.5 eV, apart. RPBE has no dispersion term, so can put a state that dispersion binds, as it does a large adsorbed molecule, far too high. The methods' agreement is therefore also counted without it. A value “on a cluster” is a hybrid's on the slab, corrected to the named method on a cluster that is cut from it, and so isn't independent of that hybrid's."], "members": [{"member": "Ti", "r²SCAN+rVV10": -0.37, "HSE06-D3(BJ)": -0.37, "rev-vdW-DF2": -0.36, "RPBE": -0.51}, {"member": "Zr", "r²SCAN+rVV10": -0.37, "HSE06-D3(BJ)": -0.34, "rev-vdW-DF2": -0.35, "RPBE": -0.41}], "agreement": {"margin": 0.03, "all methods but RPBE": {"on_each_member's_sign": {"agree": 2, "disagree": 0}, "on_each_pair's_order": {"agree": 0, "disagree": 0, "too_close_to_tell": 1}}, "all methods": {"on_each_member's_sign": {"agree": 2, "disagree": 0}, "on_each_pair's_order": {"agree": 0, "disagree": 0, "too_close_to_tell": 1}}, "HSE06-D3(BJ) against r²SCAN+rVV10": {"on_each_member's_sign": {"agree": 2, "disagree": 0}, "on_each_pair's_order": {"agree": 0, "disagree": 0, "too_close_to_tell": 1}, "mean_difference": 0.015, "mean_absolute_difference_as_percent_of_the_mean_size": 4.1, "mean_absolute_difference_in_changes_between_members_as_percent_of_their_mean_size": null}, "rev-vdW-DF2 against r²SCAN+rVV10": {"on_each_member's_sign": {"agree": 2, "disagree": 0}, "on_each_pair's_order": {"agree": 0, "disagree": 0, "too_close_to_tell": 1}, "mean_difference": 0.015, "mean_absolute_difference_as_percent_of_the_mean_size": 4.1, "mean_absolute_difference_in_changes_between_members_as_percent_of_their_mean_size": null}, "RPBE against r²SCAN+rVV10": {"on_each_member's_sign": {"agree": 2, "disagree": 0}, "on_each_pair's_order": {"agree": 0, "disagree": 0, "too_close_to_tell": 1}, "mean_difference": -0.09, "mean_absolute_difference_as_percent_of_the_mean_size": 24.3, "mean_absolute_difference_in_changes_between_members_as_percent_of_their_mean_size": null}}}]}